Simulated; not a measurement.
{"formula": "Pd9Cu2In", "space_group": "P4/mmm", "property": "plasma frequency and Fermi velocity", "method": {"name": "r²SCAN", "program": "The DFT code and BoltzTraP2 26.3.1", "known_error": "In our tests on 28 metals, its plasma frequencies missed the measured ones by 13% in the median and were mostly too high, most of all in the magnets Fe and FeSn, at 1.7 and 2.6 times the measured."}, "notes": ["The sums over the Fermi surface are at 300 K, without spin–orbit coupling. The plasma frequency is Drude's, unscreened. All electrons are taken to have one mean free path λ, which isn't calculated. Correlations that make electrons heavier are left out."], "caution": "Some of these results are doubtful; see the notes after them.", "structure": {"cell": {"a": 3.911, "c": 11.565}, "sites": [["Pd", "1a", 0, 0, 0], ["Pd", "2e", 0, 0.5, 0.5], ["Pd", "2g", 0, 0, 0.339], ["Pd", "4i", 0, 0.5, 0.1768], ["Cu", "2h", 0.5, 0.5, 0.3387], ["In", "1c", 0.5, 0.5, 0]], "relaxed_in": "r²SCAN", "starting_structure": "a calculated one from the Alexandria database"}, "values": {"plasma_frequency_eV": 4.56, "rms_fermi_velocity_1e5_m_per_s": 3.51, "resistivity_times_mean_free_path_1e-16_ohm_m2": 10.6, "lowest_plasma_frequency_eV": 3.96, "highest_plasma_frequency_eV": 4.83, "resistivity_times_mean_free_path_along_best_axis_1e-16_ohm_m2": 9.46, "resistivity_times_mean_free_path_along_worst_axis_1e-16_ohm_m2": 13.9}, "ground_state": {"method": "r²SCAN", "program": "dft", "energy_above_hull_meV_per_atom": 22, "magnetic_order": "none"}, "notes_on_the_results": {"notes": ["The plasma frequency is 4.83 eV in the ab plane and 3.96 along c, with a root mean square of 4.56. On their own k-mesh, these sums have 0.95 states per eV and atom at the Fermi level.", "The resistivity times λ is 9.46 × 10⁻¹⁶ Ω m² in the ab plane and 13.9 along c, with a harmonic mean of 10.6.", "A check of the slopes at some points suggests that the interpolation makes the plasma frequency about 3% too low."]}, "run_times": {"this_property": ["r²SCAN single point with band energies (12 atoms, 256 k-points, bands at 56 k-points): 59 s on 4 vCPUs (Intel Xeon).", "r²SCAN single point with band energies, 40 runs (12 atoms, 256 k-points): from 15 s (bands at 300 k-points) to 69 s (bands at 633 k-points) on 16 vCPUs, summing to 26 min.", "BoltzTraP2, band interpolation and Boltzmann transport, 5 runs (12 atoms): from 5 s (11 bands, 56 irreducible k-points) to 32 s (11 bands, 1,836 irreducible k-points) on 4 vCPUs (AMD EPYC), summing to 65 s.", "BoltzTraP2, band interpolation and Boltzmann transport, 2 runs (12 atoms, 11 bands): 2.2 min (5,066 irreducible k-points) and 17 min (13,685 irreducible k-points) on 32 vCPUs.", "Together these used 17 vCPU-hours."]}}